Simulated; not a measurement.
{"series": "Permittivity and gap: perovskite BaTiO₃ with 6 Sr for Ba in 8 formula units, made neutral, with its cations in a quasi-random order, stress-free", "what_changes": "what makes it neutral", "about": "These values are gathered from the members' own records, and the series may have further members that aren't given here. A pair of members is compared in the methods that have both. The methods disagree on it if two put it in opposite orders, each by more than any stated margin, and it's otherwise too close to tell if one is within that margin. Signs are counted likewise. A percentage is null where the mean size is within the margin. Agreement between methods doesn't show that they're right.", "quantities": [{"quantity": "1000 over the mean static permittivity", "methods_and_checks": ["DFT in VASP at 0 K, in small ordered cells, from structures that the learned potential PET-MAD proposed. Each functional has its own relaxations. A ferroelectric cell's permittivity is that of one frozen domain. So a dopant or strain that makes it more polar can lower it here, and yet raise it at room temperature, by bringing the Curie point nearer. No such permittivity has a check against measurements. Of the checks against measurements that bear on such cells, r²SCAN+rVV10 passed 2 and missed 1, as the members' records say. It missed the check of changes with doping and alloying. A doped cell is one arrangement in one shape of cell, either of which can decide the sign of a change."], "members": [{"member": "6 Hf for Ti", "note": "As the cell repeats, its remaining Ba and Ti atoms form endless rows of sites under 4 Å apart. By formal charges, its ions' shifts give a polarisation in µC/cm² of 8.3 in r²SCAN+rVV10, 10 in PBEsol and 9.6 in the LDA. Its own record lists a doubt."}, {"member": "6 Zr for Ti", "note": "As the cell repeats, its remaining Ba and Ti atoms form endless rows of sites under 4 Å apart. Its own record lists a doubt."}]}, {"quantity": "the permittivity between fields of ±1 MV/cm along the most polarisable axis", "methods_and_checks": ["DFT in VASP at 0 K, in small ordered cells, from structures that the learned potential PET-MAD proposed. Each functional has its own relaxations. For such cells it has no check against measurements. A doped cell is one arrangement in one shape of cell, either of which can decide the sign of a change."], "members": [{"member": "6 Hf for Ti", "note": "As the cell repeats, its remaining Ba and Ti atoms form endless rows of sites under 4 Å apart. Its own record lists a doubt."}, {"member": "6 Zr for Ti", "note": "As the cell repeats, its remaining Ba and Ti atoms form endless rows of sites under 4 Å apart. Its own record lists a doubt."}]}, {"quantity": "the gap, in eV", "methods_and_checks": ["DFT in VASP at 0 K, in small ordered cells, from structures that the learned potential PET-MAD proposed. Each functional has its own relaxations, but for the hybrids and any G₀W₀, which are on the r²SCAN+rVV10 structures. Of the checks against measurements that bear on such cells, HSE06 passed 1 and missed none, as the members' records say. A doped cell is one arrangement in one shape of cell, either of which can decide the sign of a change."], "members": [{"member": "6 Hf for Ti", "note": "As the cell repeats, its remaining Ba and Ti atoms form endless rows of sites under 4 Å apart. Its own record lists a doubt.", "r²SCAN+rVV10": 3.37, "PBEsol": 2.99, "LDA": 2.96, "HSE06": 4.53, "dielectric-dependent hybrid": 4.89}, {"member": "6 Zr for Ti", "note": "As the cell repeats, its remaining Ba and Ti atoms form endless rows of sites under 4 Å apart. Its own record lists a doubt.", "r²SCAN+rVV10": 3.36, "PBEsol": 2.95, "LDA": 2.93, "HSE06": 4.49, "dielectric-dependent hybrid": 4.79}], "agreement": {"margin": 0.02, "all methods": {"on_each_member's_sign": {"agree": 2, "disagree": 0}, "on_each_pair's_order": {"agree": 0, "disagree": 0, "too_close_to_tell": 1}}, "PBEsol against r²SCAN+rVV10": {"on_each_member's_sign": {"agree": 2, "disagree": 0}, "on_each_pair's_order": {"agree": 0, "disagree": 0, "too_close_to_tell": 1}, "mean_difference": -0.395, "mean_absolute_difference_in_changes_between_members_as_percent_of_their_mean_size": null}, "LDA against r²SCAN+rVV10": {"on_each_member's_sign": {"agree": 2, "disagree": 0}, "on_each_pair's_order": {"agree": 0, "disagree": 0, "too_close_to_tell": 1}, "mean_difference": -0.42, "mean_absolute_difference_as_percent_of_the_mean_size": 12.5, "mean_absolute_difference_in_changes_between_members_as_percent_of_their_mean_size": null}, "HSE06 against r²SCAN+rVV10": {"on_each_member's_sign": {"agree": 2, "disagree": 0}, "on_each_pair's_order": {"agree": 0, "disagree": 0, "too_close_to_tell": 1}, "mean_difference": 1.15, "mean_absolute_difference_as_percent_of_the_mean_size": 34.0, "mean_absolute_difference_in_changes_between_members_as_percent_of_their_mean_size": null}, "dielectric-dependent hybrid against r²SCAN+rVV10": {"on_each_member's_sign": {"agree": 2, "disagree": 0}, "on_each_pair's_order": {"agree": 0, "disagree": 0, "too_close_to_tell": 1}, "mean_difference": 1.47, "mean_absolute_difference_as_percent_of_the_mean_size": 43.8, "mean_absolute_difference_in_changes_between_members_as_percent_of_their_mean_size": null}}}]}